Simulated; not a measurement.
{"formula": "TiO2", "space_group": "Pbcn", "property": "lattice thermal conductivity", "of": {"temperature_K": 600}, "method": {"name": "the phonons' Boltzmann equation with three-phonon, four-phonon and isotope scattering, and wave-like tunnelling between branches, on forces from r²SCAN", "program": "The DFT code, phono3py 4.13 and FourPhonon 1.3, with our own scripts for the force constants", "known_error": "In our test of r²SCAN near 300 K on 7 crystals with such strongly damped phonons, it was typically a factor of 1.4 from the measured value, and mostly too low."}, "notes": ["The conductivity is a mean over directions, for the perfect lattice as it is at 0 K, whether or not that survives to this temperature.", "The force constants were fitted to the forces in 118 randomly displaced supercells, with Born charges found by perturbation theory with r²SCAN.", "The strongest bonds set the cubic forces' share, which says little of a loosely held atom.", "The carriers' medians are weighted by the heat that each mode carries, and that of the free path needn't be the product of the other two. These medians follow whichever modes still carry the heat, so more scattering can raise them.", "Branches are counted from the lowest at each wavevector.", "The phonons' mesh has 729 wavevectors, and a listed mode's share of the heat is that of all its equivalent wavevectors together. The modes nearest Γ also stand for the longer waves that the mesh misses, so their shares, and those of the lowest frequencies, depend on the mesh.", "Tunnelling between branches is in the conductivity, and is left out of the shares of the heat and of the medians.", "The grains' walls are taken to scatter every phonon. The values by axis within one grain have the bulk crystal's tunnelling.", "Wavevectors q are in the reciprocal axes of the conventional cell.", "The remaining notes are on the crystal's structure and ground state.", "A real form can lie above another if it is made at high pressure or temperature. DFT can also misrank two forms, as r²SCAN puts rutile above anatase, and hcp Co above bcc.", "In a wide-gap oxide of Ti, V, Nb, Ta, Mo or W, the gap in r²SCAN is typically 0 to 15% below the measured edge of absorption, by our tests."], "caution": "Some of these results are doubtful; see the notes after them.", "structure": {"cell": {"a": 4.545, "b": 5.513, "c": 4.894}, "sites": [["Ti", "4c", 0, 0.1757, 0.25], ["O", "8d", 0.2289, 0.1182, 0.5808]], "relaxed_in": "r²SCAN", "starting_structure": "a measured one from the Crystallography Open Database"}, "values": {"conductivity_W_per_m_K": 4.1, "conductivity_by_axis_W_per_m_K": {"a": 4.2, "b": 3.1, "c": 5.0}, "isotopically_pure_conductivity_W_per_m_K": 4.1, "conductivity_in_100_nm_grains_W_per_m_K": 3.6, "conductivity_by_axis_within_one_100_nm_grain_W_per_m_K": {"a": 3.7, "b": 2.7, "c": 4.4}, "frequency_below_which_heat_is_carried_in_100_nm_grains_cm-1": {"50%": 127, "90%": 380}, "percent_of_heat_by_the_lowest_three_branches_in_100_nm_grains": 58, "lattice_thermal_diffusivity_mm2_per_s": 1.1, "isochoric_heat_capacity_MJ_per_m3_K": 3.72, "heat_carriers": {"median_free_path_nm": 6.7, "median_speed_km_per_s": 4.0, "median_lifetime_ps": 1.5, "percent_of_heat_capacity_that_carries_half_the_heat": 0.88}, "frequency_below_which_heat_is_carried_cm-1": {"50%": 105, "90%": 355}, "percent_of_heat_by_frequency_cm-1": {"0 to 50": 17, "50 to 100": 30, "100 to 150": 17, "150 to 200": 9, "200 to 250": 7, "250 to 300": 6, "300 to 350": 5, "350 to 400": 3, "400 to 450": 2, "450 to 500": 2, "over 500": 4}, "percent_of_heat_by_branch": {"1": 20, "2": 22, "3": 22, "4": 3, "5": 5, "6": 3, "7 to 36": 25}, "modes_that_carry_the_most_heat": [{"branch": 3, "at": "q = (1/9, 0, 0)", "equivalent_wavevectors": 2, "frequency_cm-1": 72, "speed_km_per_s": 8.6, "lifetime_ps": 8.3, "percent_of_heat": 3.9}, {"branch": 3, "at": "q = (1/9, 0, 1/9)", "equivalent_wavevectors": 4, "frequency_cm-1": 105, "speed_km_per_s": 8.8, "lifetime_ps": 3.4, "percent_of_heat": 2.7}, {"branch": 3, "at": "q = (0, 0, 1/9)", "equivalent_wavevectors": 2, "frequency_cm-1": 70, "speed_km_per_s": 9.1, "lifetime_ps": 5.5, "percent_of_heat": 2.6}, {"branch": 3, "at": "q = (0, 1/9, 0)", "equivalent_wavevectors": 2, "frequency_cm-1": 58, "speed_km_per_s": 8.5, "lifetime_ps": 6.7, "percent_of_heat": 2.4}, {"branch": 1, "at": "q = (1/9, 1/9, 0)", "equivalent_wavevectors": 4, "frequency_cm-1": 43, "speed_km_per_s": 4.1, "lifetime_ps": 14, "percent_of_heat": 2.3}, {"branch": 2, "at": "q = (0, 0, 1/9)", "equivalent_wavevectors": 2, "frequency_cm-1": 41, "speed_km_per_s": 5.3, "lifetime_ps": 13, "percent_of_heat": 2.1}, {"branch": 2, "at": "q = (0, 1/9, 1/9)", "equivalent_wavevectors": 4, "frequency_cm-1": 49, "speed_km_per_s": 4.6, "lifetime_ps": 10, "percent_of_heat": 2.0}, {"branch": 2, "at": "q = (0, 1/9, 0)", "equivalent_wavevectors": 2, "frequency_cm-1": 31, "speed_km_per_s": 4.5, "lifetime_ps": 20, "percent_of_heat": 2.0}], "heat_capacity_weighted_anharmonic_linewidth_percent_of_frequency": 6.5, "cubic_forces_at_classical_thermal_displacements_percent_of_harmonic": 20, "four_phonon_percent_of_heat_carrying_phonons_scattering": 13, "tunnelling_percent_of_conductivity": 27}, "ground_state": {"method": "r²SCAN", "program": "dft", "energy_above_hull_meV_per_atom": 8, "magnetic_order": "none"}, "notes_on_the_results": {"notes": ["The conductivity would be 11% higher without four-phonon scattering, and unchanged in the relaxation-time approximation.", "Our own correction for the longest sound waves, which phono3py's mesh samples poorly, gives 10% of the conductivity.", "Tunnelling isn't calculated again for the mean values without four-phonon scattering, with one isotope of each element and in grains, but is held at 1.1 W/(m K).", "By the fitted force constants, the lowest optical mode at Γ is 154 cm⁻¹, moving the atoms mostly along a, with 95% of its kinetic energy on Ti; and the lowest mode of the waves that double the cell, at q = (0, 1/2, 0), is 99 cm⁻¹, with 83% of its kinetic energy on Ti and 17% on O.", "At 600 K its phonons are strongly damped. Heat then also shifts their frequencies, which is left out, and can change the value by a third or more.", "A separate calculation of its harmonic spectrum, by frozen waves, found no imaginary mode at its own wavevectors.", "The remaining notes are on the crystal's structure and ground state.", "The crystal lies 8 meV per atom above another structure of this formula, a measured one (COD 7206075) in space group I4_1/amd."]}, "run_times": {"this_property": ["Drawing of randomly displaced supercells: 2 s on 4 vCPUs (AMD EPYC).", "r²SCAN single point, 40 runs: from 8 s (48 atoms, 12 k-points) to 14 s (60 atoms, 2×2×2 k-mesh) on 16 vCPUs (AMD EPYC), summing to 7.0 min.", "r²SCAN single point, 82 runs: from 6 s (36 atoms, 2×2×2 k-mesh) to 26 s (60 atoms, 6 k-points) on 4 vCPUs (AMD EPYC), summing to 21 min.", "r²SCAN DFPT permittivity and Born charges with their ground state (12 atoms, 72 k-points, further k-points of its own for the field's response): 8 s on 16 vCPUs (AMD EPYC).", "phono3py and FourPhonon, phonon Boltzmann transport with three-phonon scattering and randomly sampled four-phonon processes, after a fit of force constants to given forces (12 atoms, 729 three-phonon q-points): 3.4 min on 16 vCPUs (Intel Xeon).", "Together these used 4.2 vCPU-hours."]}}